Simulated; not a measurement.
{"formula": "HfZr2Ag", "space_group": "P4/mmm", "property": "relaxed structure and formation energy", "method": {"name": "r²SCAN", "program": "dft", "known_error": "On alloys and other crystals with few anions or none in our tests, it missed measured formation enthalpies by 0.05 eV per atom and volumes by 1.5% on average. Its competing phases and elements may have used any of our builds. Put on one zero, their energies agreed within 0.13 meV per atom in nine of ten, but about one magnetic run in fifty ended in another state."}, "notes": ["A learned potential took the relaxation's first steps, and DFT finished it. No distortion of lower symmetry was looked for, except any that an order of spins or orbitals brings, so the crystal may be unstable against one.", "The values with spin–orbit coupling rest on a further run, with no atom moved. All the others leave it out.", "The hull is built from a list of measured and predicted phases of these elements, in the same method. Most of those were relaxed by a learned potential and then loosely by DFT, which in a few left the potential's cell as it was.", "In our tests the cohesive energies of 22 transition metals missed by 0.4 eV per atom on average, and a compound carries its elements' errors in proportion.", "The states at the Fermi level are averaged over about 0.1 eV.", "The formation energy is relative to hcp Hf, ω-Zr (lower in r²SCAN than its usual form) and fcc Ag.", "Our list of phases has no other structure of this formula, so none was compared."], "values": {"formation_energy_eV_per_atom": -0.069, "energy_above_hull_meV_per_atom": 14, "cohesive_energy_eV_per_atom": 5.22, "band_gap_eV": 0.0, "states_at_fermi_level_per_eV_per_atom": 0.7, "unenhanced_sommerfeld_coefficient_mJ_per_K2_per_mol_of_atoms": 1.65, "density_g_per_cm3": 9.1, "volume_Å3_per_atom": 21.39, "magnetic_order": "none", "formation_energy_with_spin_orbit_eV_per_atom": -0.073, "band_gap_with_spin_orbit_eV": 0.0, "states_at_fermi_level_with_spin_orbit_per_eV_per_atom": 0.68, "dimensions_of_bonding": 3, "is_polar": false, "nearest_neighbours_Å": {"Zr–Ag": 3.04, "Hf–Zr": 3.13}, "neighbours": {"Hf": "8 Zr at 3.13 Å and 4 Hf at 3.19 Å [cuboctahedron]", "Zr": "4 Ag at 3.04 Å, 4 Hf at 3.13 Å and 4 Zr at 3.19 Å [cuboctahedron]", "Ag": "8 Zr at 3.04 Å and 4 Ag at 3.19 Å [cuboctahedron]"}, "lowest_mixture_of_other_formulas": [{"formula": "HfZrAg", "space_group": "I4mm", "share_of_atoms": 0.5, "formation_energy_eV_per_atom": -0.103, "structure_is_from": "OQMD"}, {"formula": "HfZr2", "space_group": "P6/mmm", "share_of_atoms": 0.25, "formation_energy_eV_per_atom": -0.03, "structure_is_from": "OQMD"}, {"formula": "Zr2Ag", "space_group": "I4/mmm", "share_of_atoms": 0.25, "formation_energy_eV_per_atom": -0.097, "structure_is_from": "the Materials Project"}], "energy_above_that_mixture_meV_per_atom": 14}, "structure": {"cell": {"a": 3.186, "c": 8.432}, "sites": [["Hf", "1a", 0, 0, 0], ["Zr", "2h", 0.5, 0.5, 0.2585], ["Ag", "1b", 0, 0, 0.5]], "relaxed_in": "r²SCAN", "before_relaxation": {"source": "a calculated one from the Alexandria database", "space_group": "P4/mmm", "cell": {"a": 3.194, "c": 8.468}, "sites": [["Hf", "1a", 0, 0, 0], ["Zr", "2h", 0.5, 0.5, 0.2559], ["Ag", "1b", 0, 0, 0.5]]}}, "notes_on_the_results": {"notes": ["The relaxed crystal is itself among the listed phases, one from Alexandria.", "No lower state came from starting with parallel or opposed spins."]}, "run_times": {"relaxation_and_ground_state": ["The learned potential PET-MAD, first guess at the structure, which DFT may not use (4 atoms): 11 s on 4 vCPUs (AMD EPYC).", "r²SCAN single point, 18 runs: from 8 s (4 atoms, 384 k-points, light settings) to 33 s (8 atoms, 243 k-points, spin-polarised, light settings) on 4 vCPUs (Intel Xeon), summing to 5.6 min.", "r²SCAN relaxation (4 atoms, 432 k-points, 5 steps): 15 s on 4 vCPUs (Intel Xeon).", "r²SCAN relaxation (4 atoms, 2,420 k-points, 4 steps): 6 s on 16 vCPUs (AMD EPYC).", "r²SCAN single point with band energies (4 atoms, 486 k-points, bands at 247 k-points): 21 s on 4 vCPUs (Intel Xeon).", "r²SCAN single point with density of states (4 atoms, 1,600 k-points): 21 s on 4 vCPUs (Intel Xeon).", "r²SCAN+SOC single point with density of states (4 atoms, 1,600 k-points): 26 s on 16 vCPUs (Intel Xeon).", "Together these used 35 vCPU-minutes."]}}